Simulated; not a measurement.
{"formula": "SnGeO3", "space_group": "R-3", "property": "large polarons", "method": {"name": "r²SCAN+rVV10, by Fröhlich's model and Feynman's solution of it, from the band masses, the Born charges and the vibrations at Γ, with the response to a field in r²SCAN", "program": "dft", "known_error": "In our tests on six simple semiconductors and halides, the electrons' coupling lay within 20% of the value that follows from measurements in five (listed by Devreese, arXiv:cond-mat/0004497) and was half of it in CuCl (whose measured phonon we took from memory), and holes, edges of d or f bands and compounds of Pb, Bi or Po weren't tested."}, "notes": ["Spin–orbit coupling is left out. Where an edge is made of the levels of Sn, other than s levels, it can change that carrier's mass severalfold, and the other values change with the mass.", "Masses are in electron masses, at the polar phonons' energy from each band edge, and α is the Fröhlich coupling. The model leaves out short-range forces, which can trap a carrier whatever its α.", "Here k is in the reciprocal vectors of the cell that is given.", "The remaining notes are on the crystal's structure and ground state.", "The gap in r²SCAN+rVV10 is typically 20 to 30% too narrow, by our tests."], "caution": "The crystal's structure or ground state is in some doubt; see the notes after the results.", "structure": {"cell": {"a": 4.924, "c": 20.861}, "sites": [["Sn", "6c", 0, 0, 0.1055], ["Ge", "6c", 0, 0, 0.3332], ["O", "18f", 0.0005, 0.3638, 0.0499]], "relaxed_in": "r²SCAN+rVV10", "starting_structure": "a calculated one from the Open Quantum Materials Database"}, "values": {"electron_frohlich_coupling": 1.84, "electron_polaron_binding_meV": 131, "electron_polaron_mass_m_e": 1.4, "hole_frohlich_coupling": 1.27, "hole_polaron_binding_meV": 91, "hole_polaron_mass_m_e": 0.65, "mean_longitudinal_polar_phonon_meV": 70}, "ground_state": {"method": "r²SCAN+rVV10", "program": "dft", "energy_above_hull_meV_per_atom": 22, "magnetic_order": "none"}, "notes_on_the_results": {"notes": ["ε∞ is 4.43 and ε₀ is 9.81, and 1/ε∞ − 1/ε₀, as a mean over directions, is 0.124. The longitudinal polar modes that screen most lie between 26 and 89 meV. One mean stands for them only roughly.", "Electrons, at a point near k = (0.33, 0.29, 0.33): the conductivity mass is 0.90, and α uses ⟨√m⟩² = 1.1. Summed over the polar modes, α is 1.84, and with a mean phonon of 69 meV the length √(ħ/2mω) is 7.1 Å. The polaron is bound by 131 meV, and its mass is 1.4. With the band's anisotropy, the coupling is taken to add to the polaron's mass as α = 2.17 would in a round band. By direction and band, the masses run from about 0.55 to 5.1 or more, so one mass stands for them only roughly.", "Holes, at Γ: the conductivity mass is 0.51, and α uses ⟨√m⟩² = 0.52. Summed over the polar modes, α is 1.27, and with a mean phonon of 70 meV the length √(ħ/2mω) is 10.2 Å. The polaron is bound by 90.6 meV, and its mass is 0.65.", "The remaining notes are on the crystal's structure and ground state.", "Only estimates put some other structures of this formula higher, so one may still be lower. They rest partly on a stored DFT result in the DFT code's r²SCAN, shifted by a fit to the scale of the DFT code's r²SCAN+rVV10, and partly on structures that a learned potential relaxed, and DFT didn't."]}, "run_times": {"this_property": ["r²SCAN+rVV10 finite-difference Γ-point phonons with their ground state (10 atoms, 81 k-points): 31 s on 16 vCPUs (AMD EPYC).", "r²SCAN DFPT permittivity and Born charges with their ground state (10 atoms, 81 k-points, further k-points of its own for the field's response): 12 s on 16 vCPUs (AMD EPYC).", "r²SCAN+rVV10 single point with band energies (10 atoms, 81 k-points, bands at 393 k-points): 11 s on 16 vCPUs (AMD EPYC).", "r²SCAN+rVV10 single point with band energies, 2 runs (10 atoms, 81 k-points): 7 s (bands at 1 k-point) and 16 s (bands at 77 k-points) on 4 vCPUs (AMD EPYC).", "Together these used 16 vCPU-minutes."]}}